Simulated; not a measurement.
{"title": "As₄(g) → As₄*, on Si(001)-2×1, with its top layer of As", "sort": "adsorption of a growth species", "process": "epitaxy on Si from the vapour, or its doping, pretreatment or contamination", "equation": "As₄(g) → As₄*", "surface": "Si(001)-2×1, with its top layer of As: rows of dimers, eight to a cell. It is clean. In the equation, * marks a group on the surface.", "molecules": ["tetraarsenic"], "series": [{"series": "adsorption of a growth species, as the reaction changes (crystal: Si; face: (001)-2×1; cover: none; top layers: with its top layer of As)", "what_changes": "the reaction", "here": "As₄(g) → As₄*"}, {"series": "adsorption of a growth species, as the top layers change (reaction: As₄(g) → As₄*; crystal: Si; face: (001)-2×1; cover: none)", "what_changes": "the top layers", "here": "with its top layer of As"}], "method": {"slab": "The slab has 7 atomic layers, and was built at the bulk's r²SCAN+rVV10 lattice constants. Its lowest two layers are held, as is the underside's ending of H. The top's reconstruction and cover were chosen, and weren't tested against others. For this record DFT relaxed all but the 64 held atoms of the slab's 144 (Si₉₆As₁₆H₃₂), in a periodic cell of 15.37 by 15.37 Å at 90° (2.36 nm²) that is 27.5 Å high.", "dft": "Plane-wave PAW DFT in our DFT code, with a cutoff of 510 eV (around which the plane waves fade out), the single k-point (0.25, 0.25), Gaussian smearing of 0.02 eV and a dipole correction. Each gas is one molecule in a box, at the same cutoff. Structures were converged on r²SCAN+rVV10's own forces, to 0.03 eV/Å unless a doubt says otherwise, by our optimiser, in which a learned potential only chooses the next point. Each energy is then a single point with a search for lower electronic states, magnetic ones included. The values in HSE06-D3(BJ), rev-vdW-DF2, RPBE and ωB97M-V are such single points on r²SCAN+rVV10's structures, and not those methods' own minima or saddles. RPBE has no dispersion term, so can put a state that dispersion binds, as it does a large adsorbed molecule, far too high.", "search": "Where a state's sites or forms were searched, that was done with the potential PET-MAD (PET-MAD-S 1.6, learned from r²SCAN without spin), with D3(BJ) added. DFT relaxed the lowest few, and its lowest is given, passing over any that were seen to have split or swapped atoms. A lower form may exist."}, "known_errors": ["This sort of step hasn't been checked against measurements. Where 17 of our saddles' energies from the gas were set against experiments, mostly for small molecules on silicon and metals, r²SCAN+rVV10 was off by 0.38 eV on average (70% of their mean size), and too low in 16. On the same structures the error was 0.30 eV (55%) in rev-vdW-DF2, 0.28 eV (51%) in RPBE.", "On our structures, mostly of non-metals, VASP's single points repeated 133 of r²SCAN+rVV10's barriers to 0.008 eV on average (1% of their mean size), and 159 reaction energies to 0.012 eV (1%). A finer k-mesh moved such values by under 0.01 eV on average (under 1%), and by 0.17 eV at most.", "Energies are electronic ones, extrapolated to no smearing, with no zero-point, thermal or entropy terms and no spin–orbit coupling. They hold for this slab and coverage, and the slab's size wasn't varied for this case."], "values": [{"quantity": "adsorption energy", "definition": "The energy with the molecule in the lowest place that was found, less that of the surface and the molecule apart, so it's negative where it binds. No path from the gas was calculated.", "eV": {"r²SCAN+rVV10": -0.54, "HSE06-D3(BJ)": -0.91, "rev-vdW-DF2": -0.53, "RPBE": 0.29, "ωB97M-V": -0.64}, "agreement": "The slab's 4 methods with dispersion agree on the sign, and span 0.38 eV, or 70% of r²SCAN+rVV10's value. RPBE, without dispersion, has the opposite sign to r²SCAN+rVV10."}], "states": {"about": "All of these are r²SCAN+rVV10's, unless a key names another method. An atom's number is its place in the cell, and a bonded neighbour is any atom within about 1.3 times the sum of the covalent radii, which at a saddle can be a mere contact. Bader's charges are left out where their basins were doubtful, and on a slab with covalent bonds between like atoms, where their signs can mislead. Löwdin's are on another scale, and are too positive by the electrons that their orbitals miss, as their mean shows. A slab's gap and edges are those of the whole thin slab at its k-points, surface states and underside included, so they aren't the material's own. Those points omit Γ, so they can overstate even the slab's gap, and serve only to compare states. Where a molecule has no bound empty level, its LUMO is a state of its box. The dipole is the whole cell's, and is positive where its positive end is on top.", "each": [{"state": "the surface", "formula": "Si₉₆As₁₆H₃₂", "forms_relaxed_by_dft": 2, "loewdin_charges_e": {"mean of all atoms": 0.04}, "gap_eV": {"r²SCAN+rVV10": 1.83, "HSE06-D3(BJ)": 2.25}, "band_edges_from_the_vacuum_eV": {"r²SCAN+rVV10": {"highest_filled": -5.87, "lowest_empty": -4.05}, "HSE06-D3(BJ)": {"highest_filled": -6.08, "lowest_empty": -3.84}}, "dipole_e_Å": -0.67}, {"state": "As₄ in the gas", "formula": "As₄", "bonded_neighbours_Å": {"As1": "As2 2.42, As4 2.42, As3 2.42", "As2": "As1 2.42, As3 2.42, As4 2.42"}, "loewdin_charges_e": {"As1": 0.07, "As2": 0.07, "mean of all atoms": 0.07}, "homo_lumo_gap_eV": {"r²SCAN+rVV10": 4.6, "HSE06-D3(BJ)": 5.15}}, {"state": "As₄ on the surface", "formula": "Si₉₆As₂₀H₃₂", "forms_relaxed_by_dft": 2, "bonded_neighbours_Å": {"As145": "As148 2.42, As146 2.42, As147 2.43", "As146": "As147 2.42, As145 2.42, As148 2.44"}, "loewdin_charges_e": {"As145": 0.07, "As146": 0.09, "mean of all atoms": 0.04}, "gap_eV": {"r²SCAN+rVV10": 1.81, "HSE06-D3(BJ)": 2.23}, "band_edges_from_the_vacuum_eV": {"r²SCAN+rVV10": {"highest_filled": -5.73, "lowest_empty": -3.92}, "HSE06-D3(BJ)": {"highest_filled": -5.95, "lowest_empty": -3.72}}, "dipole_e_Å": -0.49, "positions_Å": "As145 5.75 4.74 17.39; As146 6.97 3.36 18.96; As147 5.77 2.33 17.13; As148 4.52 3.34 18.94"}]}, "run_times": ["relaxations with the learned potential PET-MAD and D3(BJ) (148 atoms): 307 s on 8 vCPUs (AMD EPYC).", "r²SCAN+rVV10 relaxation in our DFT code, with the learned potential PET-MAD choosing the steps, 4 runs (144 to 148 atoms): 239 to 514 s each on 16 vCPUs (Intel Xeon 6975P-C, Intel Xeon Platinum 8259CL).", "r²SCAN+rVV10 single point in our DFT code, with a search for lower electronic states, 4 runs (144 to 148 atoms): 127 to 366 s each on 16 vCPUs (AMD EPYC, Intel Xeon).", "rev-vdW-DF2 single point in our DFT code, with a search for lower electronic states, 2 runs (144 to 148 atoms): 98 to 279 s each on 16 vCPUs (AMD EPYC, Intel Xeon).", "RPBE single point in our DFT code, with a search for lower electronic states, 2 runs (144 to 148 atoms): 94 to 113 s each on 16 vCPUs (AMD EPYC, Intel Xeon).", "HSE06-D3(BJ) single point in our DFT code, with a search for lower electronic states, 2 runs (144 to 148 atoms): 700 to 1,126 s each on 16 vCPUs (AMD EPYC).", "a run of our DFT code that needed more memory, 2 runs (144 to 148 atoms): 1,567 to 2,381 s each on 16 vCPUs (AMD EPYC, Intel Xeon).", "ωB97M-V single point in our DFT code, with a search for lower electronic states, 2 runs (144 to 148 atoms): 2,297 to 3,888 s each on 32 vCPUs (AMD EPYC 9755, Intel Xeon).", "r²SCAN+rVV10 relaxation of a molecule in our DFT code, with the learned potential PET-MAD choosing the steps (4 atoms): 13 s on 8 vCPUs (AMD EPYC).", "r²SCAN+rVV10 single point of a molecule in our DFT code, with a search for lower electronic states (4 atoms): 14 s on 8 vCPUs (AMD EPYC).", "rev-vdW-DF2 single point of a molecule in our DFT code, with a search for lower electronic states (4 atoms): 10 s on 8 vCPUs (AMD EPYC).", "RPBE single point of a molecule in our DFT code, with a search for lower electronic states (4 atoms): 6 s on 8 vCPUs (AMD EPYC).", "HSE06-D3(BJ) single point of a molecule in our DFT code, with a search for lower electronic states (4 atoms): 14 s on 8 vCPUs (AMD EPYC).", "ωB97M-V single point of a molecule in our DFT code, with a search for lower electronic states (4 atoms): 32 s on 8 vCPUs (AMD EPYC)."]}